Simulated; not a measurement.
{"formula": "CaZn2Sb2", "space_group": "P-3m1", "property": "point defect", "of": {"defect": "La on Ca's site"}, "method": {"name": "r²SCAN+rVV10 supercell at one k-point, searched from several starting structures in PBEsol, corrected for its size, and set against HSE06's band edges", "program": "VASP 6.6.1, with our DFT code for the band edges and the permittivity, and pydefect 0.10.1 for the correction"}, "notes": ["Only the nearest neighbours are listed, so longer bonds may be left out.", "The remaining notes are on the crystal's structure and ground state.", "With spin–orbit coupling a gap in r²SCAN+rVV10 is usually too narrow, so it needn't be nearer the real one than the gap without."], "caution": "Some of these results are doubtful; see the notes after them.", "values": {"host_band_gap_eV": 0.5, "stable_charges": [1, 0], "further_charges_may_be_stable": true, "transition_levels": [{"charges": "+1/0", "above_valence_band_eV": 0.5, "below_conduction_band_eV": 0.01, "kind": "shallow donor"}], "formation_energy_with_fermi_level_at_valence_band_top_eV": {"+1": 0.26, "0": 0.75}, "formation_energy_with_fermi_level_in_mid_gap_eV": 0.51, "growth_for_these_energies": {"favours_the_defect": "most", "chemical_potentials_from_elements_at_0_K_eV": {"La": -3.14, "Ca": -2.54}, "in_equilibrium_with": ["solid ZnSb from the Materials Project", "solid LaZn₁₃ from the Materials Project", "solid La₂ZnSb₄ from the Materials Project"]}}, "structure": {"cell": {"a": 4.42, "c": 7.413}, "sites": [["Ca", "1a", 0, 0, 0], ["Zn", "2d", "1/3", "2/3", 0.3684], ["Sb", "2d", "1/3", "2/3", 0.7422]], "relaxed_in": "r²SCAN+rVV10", "starting_structure": "a measured one from the Crystallography Open Database"}, "ground_state": {"method": "r²SCAN+rVV10", "program": "our DFT code", "energy_above_hull_meV_per_atom": 0, "magnetic_order": "none"}, "notes_on_the_results": {"notes": ["Charges from +1 to −1 were calculated, in a supercell of 50 atoms whose images lie 10.7 Å apart. There, at one mean-value k-point, away from Γ, VASP relaxed ten defect structures with PBEsol, and then, with r²SCAN+rVV10, the best at each charge that the defect held. A relaxation stops, often at its first step in the second functional, once it is predicted to gain under 4 meV more in the first or 8 meV in the second, and that gain is counted. One that runs out of steps may have up to 50 meV left. The size correction (after Kumagai and Oba) uses a static permittivity of 19 to 22 by axis, from our DFT code's perturbation theory with r²SCAN. That functional gives this crystal a direct gap of only 0.16 eV, so the permittivity is a rough one, from a coarse k-mesh that avoids the points of high symmetry.", "Aligned by the mean electrostatic potential, HSE06's valence-band top lies 0.13 eV below r²SCAN+rVV10's, and its conduction-band bottom 0.24 eV above r²SCAN+rVV10's, whose gap is 0.14 eV with the supercell's settings. Spin–orbit coupling is left out, and may narrow that gap by up to a few tenths of an eV. Unless it is said below, a deep level stays put while those edges move, so its depth changes by that edge's shift.", "The level (+1/0) is shallow: no deeper state of its electron was found by a search that began in PBEsol, and a hydrogen-like model with a calculated band mass of 0.17 free-electron masses binds it by under 0.01 eV.", "At a charge of +1, it has 6 Sb at 3.20 to 3.23 Å and 6 Zn at 3.71 Å, where Ca had 6 Sb at 3.19 Å and 6 Zn at 3.74 Å.", "Where La has a partly filled d or f shell, its levels are less sure, since r²SCAN misplaces such a shell. At a charge of −1 the extra electrons spread widely from each of the search's usual starting structures that settled in PBEsol, whose conduction band lies too low. So four distorted starting structures were relaxed again at a k-point where that band lies 0.48 eV higher. None gave a settled structure with those electrons localised in the gap. A DX centre isn't ruled out.", "The remaining notes are on the crystal's structure and ground state.", "In r²SCAN+rVV10, a gap as narrow as this crystal's is often half the real one, or less."], "on_the_method": {"known_error": "Twenty donors' levels were 0.15 eV from measured ones on average, but the seven deeper than 0.1 eV were 0.4 off and the worst 1.4; formation energies were 0.5 eV off for Schottky and Frenkel pairs, nearly all in halides, and a like calculation of neutral oxygen vacancies was 0.8 eV off."}}, "run_times": {"this_property": ["Our DFT code, r²SCAN single point, 2 runs (5 atoms): 6 s (75 k-points) and 7 s (375 k-points) on 4 vCPUs (AMD EPYC).", "Our DFT code, r²SCAN single point with band energies, 3 runs (5 atoms, 240 k-points): from 7 s (bands at 3 k-points) to 18 s (bands at 139 k-points) on 4 vCPUs, summing to 33 s.", "Our DFT code, HSE06 single point (5 atoms, 144 k-points): 20 s on 16 vCPUs (AMD EPYC).", "Our DFT code, HSE06 single point with band energies (5 atoms, 144 k-points, bands at 4 k-points): 43 s on 16 vCPUs (AMD EPYC).", "Our DFT code, r²SCAN single point with band energies (5 atoms, 196 k-points, bands at 4 k-points): 7 s on 4 vCPUs (AMD EPYC).", "Our DFT code, r²SCAN DFPT permittivity and Born charges with their ground state (5 atoms, 75 k-points): 2.3 min on 4 vCPUs (AMD EPYC).", "Our DFT code, r²SCAN DFPT Γ-point phonons with their ground state (5 atoms, 75 k-points): 4.5 min on 4 vCPUs (AMD EPYC).", "pydefect, finite-size charge corrections, 9 runs: 2 to 3 s each on 4 vCPUs (AMD EPYC), summing to 19 s.", "Its runs, timed or not, include those on the perfect crystal, and any on an element, but not those behind its hull of competing phases."]}}